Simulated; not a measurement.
{"series": "Core levels after adsorption of H2O on bare silicides and aluminides", "what_changes": "the compound", "about": "These values are gathered from the members' own records, and the series may have further members that aren't given here. A pair of members is compared in the methods that have both. The methods disagree on it if two put it in opposite orders, each by more than any stated margin, and it's otherwise too close to tell if one is within that margin. Signs are counted likewise. A percentage is null where the mean size is within the margin. Agreement between methods doesn't show that they're right.", "quantities": [{"quantity": "O 1s binding energy from the Fermi level, in eV", "methods_and_checks": ["Plane-wave PAW DFT in VASP 6.6.1, as the difference of total energies with and without a core hole, corrected on a surface for the hole's periodic images. Each functional takes the same structure, which r²SCAN+rVV10 in our DFT code relaxed, mostly from a learned potential's proposal. Each element's binding energies are tied to one measured line, so the functionals' agreement on their size shows little, and it's their changes between members that test them. The runs have a frozen core, and on our test molecules r²SCAN's 2p shifts of Al, Si, P and S were on average 6 to 7% larger than all-electron PySCF's, by up to 0.6 eV, and some metals' were off by as large a share or more. A small shift whose initial- and final-state parts nearly cancel can be off by a larger one. A member with unlike atoms of an element gives the sort that its note names. Unless the quantity names an element, that atom can be of another element from one member to the next, as the one that binds comes first. Outside metals each face has its own zero, its vacuum level, so a change of binding energy between faces includes that of their potentials, and spectra wouldn't show it as it stands. Members can differ in their site and coverage, and their own records have the known errors."], "members": [{"member": "bare C54-TiSi₂(001)", "note": "1s of O in H2O, bonded to 2 H, and to Ti of the surface; its sort is unchecked against measurements", "r²SCAN": 534.35, "RPBE": 534.15, "PBEsol": 534.16}, {"member": "bare CoSi₂(111), ending in a Si–Co–Si trilayer", "note": "1s of O in H2O, bonded to 2 H, and to Si of the surface; its sort is unchecked against measurements", "r²SCAN": 534.11, "RPBE": 534.02, "PBEsol": 534.01}, {"member": "bare NiSi(010), in the setting Pnma, whose b is the shortest axis", "note": "1s of O in H2O, bonded to 2 H, and to Si of the surface; its sort is unchecked against measurements", "r²SCAN": 534.27, "RPBE": 534.16, "PBEsol": 534.18}, {"member": "bare NiAl(110)", "note": "1s of O in H2O, bonded to 2 H, and to Al of the surface; its sort is unchecked against measurements", "r²SCAN": 534.22, "RPBE": 534.09, "PBEsol": 534.09}, {"member": "bare RuAl(110)", "note": "1s of O in H2O, bonded to 2 H, and to Ru of the surface; its sort is unchecked against measurements", "r²SCAN": 533.57, "RPBE": 533.46, "PBEsol": 533.46}], "agreement": {"margin": 0.1, "all methods": {"on_each_member's_sign": {"agree": 5, "disagree": 0}, "on_each_pair's_order": {"agree": 6, "disagree": 0, "too_close_to_tell": 4}}, "RPBE against r²SCAN": {"on_each_member's_sign": {"agree": 5, "disagree": 0}, "on_each_pair's_order": {"agree": 6, "disagree": 0, "too_close_to_tell": 4}, "mean_difference": -0.128, "mean_absolute_difference_as_percent_of_the_mean_size": 0.0, "mean_absolute_difference_in_changes_between_members_as_percent_of_their_mean_size": 14.0}, "PBEsol against r²SCAN": {"on_each_member's_sign": {"agree": 5, "disagree": 0}, "on_each_pair's_order": {"agree": 6, "disagree": 0, "too_close_to_tell": 4}, "mean_difference": -0.124, "mean_absolute_difference_as_percent_of_the_mean_size": 0.0, "mean_absolute_difference_in_changes_between_members_as_percent_of_their_mean_size": 13.4}}}, {"quantity": "shift from free H2O's O bonded to 2 H, in eV", "methods_and_checks": ["Plane-wave PAW DFT in VASP 6.6.1, as the difference of total energies with and without a core hole, corrected on a surface for the hole's periodic images. Each functional takes the same structure, which r²SCAN+rVV10 in our DFT code relaxed, mostly from a learned potential's proposal. Each element's binding energies are tied to one measured line, so the functionals' agreement on their size shows little, and it's their changes between members that test them. The runs have a frozen core, and on our test molecules r²SCAN's 2p shifts of Al, Si, P and S were on average 6 to 7% larger than all-electron PySCF's, by up to 0.6 eV, and some metals' were off by as large a share or more. A small shift whose initial- and final-state parts nearly cancel can be off by a larger one. A member with unlike atoms of an element gives the sort that its note names. Unless the quantity names an element, that atom can be of another element from one member to the next, as the one that binds comes first. Outside metals each face has its own zero, its vacuum level, so a change of binding energy between faces includes that of their potentials, and spectra wouldn't show it as it stands. Members can differ in their site and coverage, and their own records have the known errors."], "members": [{"member": "bare C54-TiSi₂(001)", "note": "1s of O in H2O, bonded to 2 H, and to Ti of the surface; counted from free H2O's O bonded to 2 H; its sort is unchecked against measurements", "r²SCAN": -1.79, "RPBE": -2.09, "PBEsol": -1.9}, {"member": "bare CoSi₂(111), ending in a Si–Co–Si trilayer", "note": "1s of O in H2O, bonded to 2 H, and to Si of the surface; counted from free H2O's O bonded to 2 H; its sort is unchecked against measurements", "r²SCAN": -0.5, "RPBE": -0.82, "PBEsol": -0.69}, {"member": "bare NiSi(010), in the setting Pnma, whose b is the shortest axis", "note": "1s of O in H2O, bonded to 2 H, and to Si of the surface; counted from free H2O's O bonded to 2 H; its sort is unchecked against measurements", "r²SCAN": -0.91, "RPBE": -1.21, "PBEsol": -0.99}, {"member": "bare NiAl(110)", "note": "1s of O in H2O, bonded to 2 H, and to Al of the surface; counted from free H2O's O bonded to 2 H; its sort is unchecked against measurements", "r²SCAN": -0.85, "RPBE": -1.2, "PBEsol": -1.0}, {"member": "bare RuAl(110)", "note": "1s of O in H2O, bonded to 2 H, and to Ru of the surface; counted from free H2O's O bonded to 2 H; its sort is unchecked against measurements", "r²SCAN": -1.58, "RPBE": -1.86, "PBEsol": -1.64}], "agreement": {"margin": 0.1, "all methods": {"on_each_member's_sign": {"agree": 5, "disagree": 0}, "on_each_pair's_order": {"agree": 9, "disagree": 0, "too_close_to_tell": 1}}, "RPBE against r²SCAN": {"on_each_member's_sign": {"agree": 5, "disagree": 0}, "on_each_pair's_order": {"agree": 9, "disagree": 0, "too_close_to_tell": 1}, "mean_difference": -0.31, "mean_absolute_difference_as_percent_of_the_mean_size": 27.5, "mean_absolute_difference_in_changes_between_members_as_percent_of_their_mean_size": 4.8}, "PBEsol against r²SCAN": {"on_each_member's_sign": {"agree": 5, "disagree": 0}, "on_each_pair's_order": {"agree": 9, "disagree": 0, "too_close_to_tell": 1}, "mean_difference": -0.118, "mean_absolute_difference_as_percent_of_the_mean_size": 10.5, "mean_absolute_difference_in_changes_between_members_as_percent_of_their_mean_size": 10.0}}}, {"quantity": "shift from the substrate's own line, of a surface atom that the species has changed, in eV", "methods_and_checks": ["Plane-wave PAW DFT in VASP 6.6.1, as the difference of total energies with and without a core hole, corrected on a surface for the hole's periodic images. Each functional takes the same structure, which r²SCAN+rVV10 in our DFT code relaxed, mostly from a learned potential's proposal. Each element's binding energies are tied to one measured line, so the functionals' agreement on their size shows little, and it's their changes between members that test them. The runs have a frozen core, and on our test molecules r²SCAN's 2p shifts of Al, Si, P and S were on average 6 to 7% larger than all-electron PySCF's, by up to 0.6 eV, and some metals' were off by as large a share or more. A small shift whose initial- and final-state parts nearly cancel can be off by a larger one. A member with unlike atoms of an element gives the sort that its note names. Unless the quantity names an element, that atom can be of another element from one member to the next, as the one that binds comes first. Outside metals each face has its own zero, its vacuum level, so a change of binding energy between faces includes that of their potentials, and spectra wouldn't show it as it stands. Members can differ in their site and coverage, and their own records have the known errors."], "members": [{"member": "bare C54-TiSi₂(001)", "note": "2p3/2 of surface Ti bonded to 8 Si, and to O of the species; its sort is unchecked against measurements", "r²SCAN": 0.65, "RPBE": 0.6, "PBEsol": 0.61}, {"member": "bare CoSi₂(111), ending in a Si–Co–Si trilayer", "note": "2p3/2 of surface Si bonded to 3 Co and 3 Si, and to O of the species; its sort is unchecked against measurements", "r²SCAN": 0.17, "RPBE": 0.13, "PBEsol": 0.15}, {"member": "bare NiSi(010), in the setting Pnma, whose b is the shortest axis", "note": "2p3/2 of surface Si bonded to 4 Ni and Si, and to O of the species; its sort is unchecked against measurements", "r²SCAN": 0.5, "RPBE": 0.43, "PBEsol": 0.44}, {"member": "bare NiAl(110)", "note": "2p3/2 of surface Al bonded to 6 Ni and 4 Al, and to O of the species; its sort is unchecked against measurements", "r²SCAN": 0.43, "RPBE": 0.42, "PBEsol": 0.42}, {"member": "bare RuAl(110)", "note": "3d5/2 of surface Ru bonded to 6 Al and 4 Ru, and to O of the species; its sort is unchecked against measurements", "r²SCAN": 0.11, "RPBE": 0.09, "PBEsol": 0.11}], "agreement": {"margin": 0.1, "all methods": {"on_each_member's_sign": {"agree": 4, "disagree": 0, "too_close_to_tell": 1}, "on_each_pair's_order": {"agree": 8, "disagree": 0, "too_close_to_tell": 2}}, "RPBE against r²SCAN": {"on_each_member's_sign": {"agree": 4, "disagree": 0, "too_close_to_tell": 1}, "on_each_pair's_order": {"agree": 8, "disagree": 0, "too_close_to_tell": 2}, "mean_difference": -0.038, "mean_absolute_difference_as_percent_of_the_mean_size": 10.2, "mean_absolute_difference_in_changes_between_members_as_percent_of_their_mean_size": 10.6}, "PBEsol against r²SCAN": {"on_each_member's_sign": {"agree": 5, "disagree": 0}, "on_each_pair's_order": {"agree": 8, "disagree": 0, "too_close_to_tell": 2}, "mean_difference": -0.026, "mean_absolute_difference_as_percent_of_the_mean_size": 7.0, "mean_absolute_difference_in_changes_between_members_as_percent_of_their_mean_size": 10.6}}}]}